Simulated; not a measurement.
{"formula": "Na5LuW4O16", "space_group": "I4_1/a", "property": "orbital make-up of the electronic states", "method": {"name": "r²SCAN, with Löwdin's projections of the states", "program": "our DFT code", "known_error": "In our tests on 61 crystals, our DFT code and VASP agreed within 0.05 eV on a centre and 1 point on a share nine times in ten, but another choice of orbitals often changes a share by 10 to 60% of itself, and typically moves a centre by 0.1 eV, or by 0.3 for an early metal's d and 0.7 for a metal's p."}, "notes": ["Our DFT code projects the states on free atoms' orbitals, made orthogonal by Löwdin's method, and our own script averages over energy, so counts and shares are approximate.", "A shell's centre is the mean energy of the middle 80% of its filled states, over all its element's atoms, and its marks are the means around their 10% and 90% points. Its count includes its share of the bonds, so a formally empty shell has one too.", "What a shell has below the lowest energy that is counted, as in the 2s bands of N, O and F, is left out, so its count can be short.", "Energies are from the valence-band top, and states are counted down to −12 eV. A shell may have gaps between its marks, so its centre is a mean and needn't be a level. Weight in a distant band can pull a mark far out, and the centre too.", "The shares of the highest filled and the lowest empty state are means over any states that are degenerate with them. Those within 0.3 eV can differ, since a flatter band nearby can outweigh that state.", "The rest of the states lies in shells that aren't named, such as most elements' outer s, or in no orbital, as between the atoms. Most metals' empty p shells aren't projected on, so their neighbours' counts and shares take in part of that weight.", "The d shell of Lu is wide enough to take in part of the neighbours' states, so its weight in the filled states can be too high.", "r²SCAN puts Lu's filled 4f levels too high, so their centre is too shallow.", "These states are calculated without spin–orbit coupling, which would split Lu 4f and W 5d.", "The remaining notes are on the crystal's structure and ground state.", "In a wide-gap oxide of Ti, V, Nb, Ta, Mo or W, the gap in r²SCAN is typically 0 to 15% below the measured edge of absorption, by our tests."], "structure": {"origin_choice": 2, "cell": {"a": 11.376, "c": 11.202}, "sites": [["Na", "4a", 0, 0.25, 0.125], ["Na", "16f", 0.119, 0.0441, 0.8457], ["Lu", "4b", 0, 0.25, 0.625], ["W", "16f", 0.0915, 0.0665, 0.3665], ["O", "16f", 0.0315, 0.3975, 0.2757], ["O", "16f", 0.0604, 0.3635, 0.786], ["O", "16f", 0.0791, 0.4261, 0.557], ["O", "16f", 0.1837, 0.4644, 0.9785]], "relaxed_in": "r²SCAN", "starting_structure": "a calculated one from the Materials Project"}, "values": {"filled_shells": {"Lu 5d": {"electrons_per_atom": 1.1, "centre_eV": -2.98, "lower_mark_eV": -4.4, "upper_mark_eV": -0.8}, "Lu 4f": {"electrons_per_atom": 14.0, "centre_eV": -1.51, "lower_mark_eV": -1.9, "upper_mark_eV": -1.1}, "W 5d": {"electrons_per_atom": 3.2, "centre_eV": -3.56, "lower_mark_eV": -4.3, "upper_mark_eV": -2.5}, "O 2p": {"electrons_per_atom": 4.9, "centre_eV": -1.95, "lower_mark_eV": -4.0, "upper_mark_eV": -0.4}}, "shares_within_0.3_eV_of_the_valence_band_top_percent": {"O 2p": 96, "Lu 4f": 1, "W 5d": 1, "the rest": 2}, "shares_within_0.3_eV_of_the_conduction_band_bottom_percent": {"W 5d": 58, "O 2p": 30, "Lu 5d": 3, "the rest": 9}, "shares_of_the_highest_filled_state_percent": {"O 2p": 97, "Lu 4f": 1, "the rest": 1}, "shares_of_the_lowest_empty_state_percent": {"W 5d": 59, "O 2p": 26, "Lu 5d": 3, "the rest": 12}}, "ground_state": {"method": "r²SCAN", "program": "our DFT code", "energy_above_hull_meV_per_atom": 0, "magnetic_order": "none"}, "run_times": {"this_property": ["Our DFT code, r²SCAN single point with density of states (52 atoms, 4×4×4 k-mesh, 7×7×7 k-mesh for the density of states): 2.0 min on 16 vCPUs (AMD EPYC)."]}}